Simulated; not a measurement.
{"formula": "Bi7Ta3O18", "space_group": "C2/m", "property": "elastic stiffness", "method": {"name": "r²SCAN, from the stresses under strains of about 1% with the atoms relaxed, at 0 K", "program": "dft", "known_error": "In our tests of r²SCAN on semiconductors and insulators without moments, the bulk modulus was typically 6% from the measured one (167 crystals), and the shear modulus 4%, mostly too high (57)."}, "notes": ["The constants are the independent ones, in Voigt's notation, with x along a and y in the plane of a and b.", "The first three moduli are a polycrystal's, as Hill's means of Reuss's and Voigt's bounds, and they give the sound speeds and the Debye temperature. The hydrostatic bulk modulus is a single crystal's, in the limit of zero pressure. The minimum conductivity is Cahill's estimate of what vibrations alone would carry in the same solid fully disordered, at high temperature, and isn't the crystal's.", "An elastically stable crystal can still have unstable vibrations.", "The values leave out spin–orbit coupling.", "The remaining notes are on the crystal's structure and ground state.", "With spin–orbit coupling a gap in r²SCAN is usually too narrow, so it needn't be nearer the real one than the gap without."], "caution": "Some of these results are doubtful; see the notes after them.", "values": {"bulk_modulus_GPa": 84.7, "shear_modulus_GPa": 53.0, "young_modulus_GPa": 132, "poisson_ratio": 0.24, "elastically_stable": true, "elastic_constants_GPa": {"C11": 133, "C12": 43.3, "C13": 43.0, "C22": 264, "C23": 69.4, "C33": 181, "C44": 61.6, "C55": 45.0, "C66": 44.4, "C15": 39.9, "C25": 19.1, "C35": 15.1, "C46": 12.4}, "density_g_per_cm3": 9.33, "hydrostatic_bulk_modulus_GPa": 70.4, "bulk_modulus_bounds_GPa": [70.4, 99.0], "shear_modulus_bounds_GPa": [47.5, 58.4], "universal_anisotropy_index": 1.6, "bulk_over_shear_modulus": 1.6, "young_moduli_along_x_y_z_GPa": [92.1, 231, 155], "linear_compressibilities_along_x_y_z_per_TPa": [8.56, 2.17, 3.46], "longitudinal_sound_speed_km_per_s": 4.08, "transverse_sound_speed_km_per_s": 2.38, "mean_sound_speed_km_per_s": 2.64, "debye_temperature_K": 322, "minimum_lattice_thermal_conductivity_W_per_m_K": 0.82}, "measured": ["Measured on Bi7Ta3O18 (phase not stated): density 9.395 g/cm³ (from XRD lattice parameters)."], "structure": {"cell": {"a": 32.29, "b": 7.612, "c": 6.66, "beta": 93.68}, "sites": [["Bi", "4i", 0.0514, 0, 0.1481], ["Bi", "4i", 0.1467, 0, 0.8189], ["Bi", "4i", 0.2482, 0, 0.5236], ["Bi", "4i", 0.3387, 0, 0.1873], ["Bi", "4i", 0.4441, 0, 0.9041], ["Bi", "8j", 0.1454, 0.2476, 0.3386], ["Ta", "4e", 0.25, 0.25, 0], ["Ta", "8j", 0.0563, 0.2498, 0.6154], ["O", "4h", 0, 0.2228, 0.5], ["O", "4i", 0.0686, 0, 0.5549], ["O", "4i", 0.1159, 0, 0.1639], ["O", "4i", 0.1689, 0, 0.5078], ["O", "4i", 0.2652, 0, 0.9594], ["O", "4i", 0.3169, 0, 0.5115], ["O", "4i", 0.3811, 0, 0.9289], ["O", "4i", 0.4516, 0, 0.3316], ["O", "8j", 0.0515, 0.1981, 0.8923], ["O", "8j", 0.0719, 0.2887, 0.3142], ["O", "8j", 0.1191, 0.2904, 0.642], ["O", "8j", 0.1902, 0.2038, 0.921], ["O", "8j", 0.2396, 0.2012, 0.2851]], "relaxed_in": "r²SCAN", "starting_structure": "a calculated one from the Materials Project"}, "ground_state": {"method": "r²SCAN", "program": "dft", "energy_above_hull_meV_per_atom": 4, "magnetic_order": "none"}, "notes_on_the_results": {"notes": ["The crystal is so anisotropic that its polycrystal's bulk modulus, and what follows from that, is only a rough guide.", "The remaining notes are on the crystal's structure and ground state.", "The ground state's band edges weren't searched for again with spin–orbit coupling, so its gap with that may be too wide.", "Without spin–orbit coupling, a wide gap in r²SCAN of an oxide of Bi is typically within about 10% of the measured edge of absorption."]}, "run_times": {"this_property": ["r²SCAN relaxation in a fixed cell for the elastic constants, 9 runs (56 atoms, 25 k-points): from 56 s (6 steps) to 2.7 min (11 steps) on 16 vCPUs (AMD EPYC), summing to 17 min."]}}